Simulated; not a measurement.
{"series": "Crystals of M(C6H8)(C6H6) (C6H8 is C1=CCCC=C1; C6H6 is c1ccccc1)", "what_changes": "the metal M, or the crystal's form", "about": "These values are gathered from the members' own records, and the series may have further members that aren't given here. A pair of members is compared in the methods that have both. The methods disagree on it if two put it in opposite orders, each by more than any stated margin, and it's otherwise too close to tell if one is within that margin. Signs are counted likewise. A percentage is null where the mean size is within the margin. Agreement between methods doesn't show that they're right.", "quantities": [{"quantity": "the static energy of sublimation, in kJ/mol", "methods_and_checks": ["Plane-wave PAW DFT in VASP 6.6.1, at 520 eV, without spin–orbit coupling. rev-vdW-DF2 relaxed the crystal, with its cell and in its starting symmetry unless a mode at Γ proved clearly unstable, and the free molecule. r²SCAN-D4, r²SCAN+rVV10 and, in all but the dearest crystals, PBE0-D4 are single points on those structures. The compound is taken to stay this crystal and to evaporate whole: melting, other crystal forms, the loss of a ligand and decomposition weren't calculated, so a value doesn't show that it can be sublimed. In a check against measurements, rev-vdW-DF2 met our marks for enthalpies and temperatures, but missed our mark for changes between like compounds. They're mostly halides, carbonyls, cyclopentadienyls and β-diketonates, with no amide or alkoxide. Some vibrations, single points and gases' shapes were redone after its first scores. On 69 measured crystals the enthalpy's mean error was 13% in rev-vdW-DF2, 13% in r²SCAN-D4, 19% in r²SCAN+rVV10 and 11% in PBE0-D4, with biases of +8%, +3%, +17% and +3%. Part of that is the measurements', as two of one compound differ by 13% on average, in the 39 that have several. In rev-vdW-DF2 the change between 92 like pairs was off by 14 kJ/mol (81% of its mean size), with the right sign in 40 of the 53 changes of 10 kJ/mol or more. On 29, the kelvins at which a measured pressure is reached were off by 8%, 12%, 8% and 12%, in that order of methods, and the pressures by a mean 1.0, 1.6, 1.0 and 1.7 powers of ten. For the 16 metal-organics, hypothetical packings included, log10 of the calculated pressure over the measured one averaged +1.2, +1.9, +0.1 and +2.4, and 9 M(acac)3's entropies of sublimation were 12 to 20% too high, which r²SCAN+rVV10's high enthalpies offset. Hypothetical packings were off by 24% in 25 enthalpies and 15% in 6 temperatures, in rev-vdW-DF2. The worst temperature, ZrBr4's, was off by -44%."], "members": [{"member": "Ru(C6H8)(C6H6) in P2_12_12_1, COD 7205561", "note": "Free Ru(C6H8)(C6H6) has 1 mode under 15 cm⁻¹ in size. Unless it's only a group's turning, such a mode swings too far in the harmonic model, and each may overstate the pressure two to four times.", "rev-vdW-DF2": 100.9, "r²SCAN-D4": 92.0, "r²SCAN+rVV10": 107.2, "PBE0-D4": 89.0}, {"member": "Os(C6H8)(C6H6) in P2_12_12_1, hypothetical, packed as its analogue in COD 7205561", "rev-vdW-DF2": 102.9, "r²SCAN-D4": 93.9, "r²SCAN+rVV10": 108.7, "PBE0-D4": 92.9}], "agreement": {"margin": 2.0, "all methods": {"on_each_member's_sign": {"agree": 2, "disagree": 0}, "on_each_pair's_order": {"agree": 0, "disagree": 0, "too_close_to_tell": 1}}, "r²SCAN-D4 against rev-vdW-DF2": {"on_each_member's_sign": {"agree": 2, "disagree": 0}, "on_each_pair's_order": {"agree": 0, "disagree": 0, "too_close_to_tell": 1}, "mean_difference": -8.95, "mean_absolute_difference_as_percent_of_the_mean_size": 8.8, "mean_absolute_difference_in_changes_between_members_as_percent_of_their_mean_size": null}, "r²SCAN+rVV10 against rev-vdW-DF2": {"on_each_member's_sign": {"agree": 2, "disagree": 0}, "on_each_pair's_order": {"agree": 0, "disagree": 0, "too_close_to_tell": 1}, "mean_difference": 6.05, "mean_absolute_difference_as_percent_of_the_mean_size": 5.9, "mean_absolute_difference_in_changes_between_members_as_percent_of_their_mean_size": null}, "PBE0-D4 against rev-vdW-DF2": {"on_each_member's_sign": {"agree": 2, "disagree": 0}, "on_each_pair's_order": {"agree": 0, "disagree": 0, "too_close_to_tell": 1}, "mean_difference": -11.0, "mean_absolute_difference_as_percent_of_the_mean_size": 10.7, "mean_absolute_difference_in_changes_between_members_as_percent_of_their_mean_size": null}}}, {"quantity": "the temperature at which the crystal's vapour pressure is 133 Pa, in K", "methods_and_checks": ["Plane-wave PAW DFT in VASP 6.6.1, at 520 eV, without spin–orbit coupling. rev-vdW-DF2 relaxed the crystal, with its cell and in its starting symmetry unless a mode at Γ proved clearly unstable, and the free molecule. r²SCAN-D4, r²SCAN+rVV10 and, in all but the dearest crystals, PBE0-D4 are single points on those structures. The compound is taken to stay this crystal and to evaporate whole: melting, other crystal forms, the loss of a ligand and decomposition weren't calculated, so a value doesn't show that it can be sublimed. Every method shares rev-vdW-DF2's harmonic vibrations. The crystal has no thermal expansion or disorder, which overstates the entropy of sublimation and the pressure. The gas is ideal, with one conformer and any mirror image. Above its melting point the real pressure is the liquid's, which is lower. In a check against measurements, rev-vdW-DF2 met our marks for enthalpies and temperatures, but missed our mark for changes between like compounds. They're mostly halides, carbonyls, cyclopentadienyls and β-diketonates, with no amide or alkoxide. Some vibrations, single points and gases' shapes were redone after its first scores. On 69 measured crystals the enthalpy's mean error was 13% in rev-vdW-DF2, 13% in r²SCAN-D4, 19% in r²SCAN+rVV10 and 11% in PBE0-D4, with biases of +8%, +3%, +17% and +3%. Part of that is the measurements', as two of one compound differ by 13% on average, in the 39 that have several. In rev-vdW-DF2 the change between 92 like pairs was off by 14 kJ/mol (81% of its mean size), with the right sign in 40 of the 53 changes of 10 kJ/mol or more. On 29, the kelvins at which a measured pressure is reached were off by 8%, 12%, 8% and 12%, in that order of methods, and the pressures by a mean 1.0, 1.6, 1.0 and 1.7 powers of ten. For the 16 metal-organics, hypothetical packings included, log10 of the calculated pressure over the measured one averaged +1.2, +1.9, +0.1 and +2.4, and 9 M(acac)3's entropies of sublimation were 12 to 20% too high, which r²SCAN+rVV10's high enthalpies offset. Hypothetical packings were off by 24% in 25 enthalpies and 15% in 6 temperatures, in rev-vdW-DF2. The worst temperature, ZrBr4's, was off by -44%."], "members": [{"member": "Ru(C6H8)(C6H6) in P2_12_12_1, COD 7205561", "note": "Free Ru(C6H8)(C6H6) has 1 mode under 15 cm⁻¹ in size. Unless it's only a group's turning, such a mode swings too far in the harmonic model, and each may overstate the pressure two to four times.", "rev-vdW-DF2": 362.0, "r²SCAN-D4": 328.0, "r²SCAN+rVV10": 387.0, "PBE0-D4": 316.0}, {"member": "Os(C6H8)(C6H6) in P2_12_12_1, hypothetical, packed as its analogue in COD 7205561", "rev-vdW-DF2": 371.0, "r²SCAN-D4": 336.0, "r²SCAN+rVV10": 394.0, "PBE0-D4": 333.0}], "agreement": {"margin": 5.0, "all methods": {"on_each_member's_sign": {"agree": 2, "disagree": 0}, "on_each_pair's_order": {"agree": 1, "disagree": 0}}, "r²SCAN-D4 against rev-vdW-DF2": {"on_each_member's_sign": {"agree": 2, "disagree": 0}, "on_each_pair's_order": {"agree": 1, "disagree": 0}, "mean_difference": -34.5, "mean_absolute_difference_as_percent_of_the_mean_size": 9.4, "mean_absolute_difference_in_changes_between_members_as_percent_of_their_mean_size": 11.1}, "r²SCAN+rVV10 against rev-vdW-DF2": {"on_each_member's_sign": {"agree": 2, "disagree": 0}, "on_each_pair's_order": {"agree": 1, "disagree": 0}, "mean_difference": 24.0, "mean_absolute_difference_as_percent_of_the_mean_size": 6.5, "mean_absolute_difference_in_changes_between_members_as_percent_of_their_mean_size": 22.2}, "PBE0-D4 against rev-vdW-DF2": {"on_each_member's_sign": {"agree": 2, "disagree": 0}, "on_each_pair's_order": {"agree": 1, "disagree": 0}, "mean_difference": -42.0, "mean_absolute_difference_as_percent_of_the_mean_size": 11.5, "mean_absolute_difference_in_changes_between_members_as_percent_of_their_mean_size": 88.9}}}]}